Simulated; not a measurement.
{"formula": "Bi4V2O11", "space_group": "Cm", "property": "spin–orbit splittings at the band edges", "method": {"name": "r²SCAN with spin–orbit coupling", "program": "dft", "known_error": "In our tests on 11 semiconductors with no atom heavier than tellurium, r²SCAN's split-off energies were typically 5% under the measured ones (in Carrier and Wei, arXiv:cond-mat/0403409), while its gaps are usually too narrow, and its spin splittings have had only one test against measurement (Sakano et al., arXiv:1205.3005)."}, "notes": ["The bands, and so the gap, were made self-consistent with spin–orbit coupling, with no atom moved.", "Coordinates of k are in the reciprocal axes of the conventional cell.", "The remaining notes are on the crystal's structure and ground state.", "With spin–orbit coupling a gap in r²SCAN is usually too narrow, so it needn't be nearer the real one than the gap without."], "caution": "The crystal's structure or ground state is in some doubt; see the notes after the results.", "values": {"r²SCAN_gap_without_the_coupling_eV": 2.83, "r²SCAN_gap_with_the_coupling_eV": 2.65, "valence_top_at": "near k = (0, 0.08, 0)", "conduction_bottom_at": "near k = (0, 0.58, 0)", "valence_spin_splitting_meV": 12, "valence_spin_splitting_coefficient_α_eV_Å": 0.18, "conduction_spin_splitting_meV": 120, "conduction_spin_splitting_coefficient_α_eV_Å": 0.64}, "structure": {"cell": {"a": 5.68, "b": 15.153, "c": 5.63, "beta": 92.21}, "sites": [["Bi", "4b", 0, 0.1612, 0], ["Bi", "4b", 0.0706, 0.3238, 0.4774], ["V", "2a", 0.0725, 0, 0.5125], ["V", "2a", 0.502, 0, 0.9422], ["O", "2a", 0.2795, 0, 0.119], ["O", "2a", 0.3731, 0, 0.6435], ["O", "2a", 0.9185, 0, 0.7546], ["O", "4b", 0.132, 0.3988, -0.0022], ["O", "4b", 0.3007, 0.2471, 0.2246], ["O", "4b", 0.3202, 0.2501, 0.7071], ["O", "4b", 0.4914, 0.4023, 0.3817]], "relaxed_in": "r²SCAN", "starting_structure": "a calculated one from the Alexandria database"}, "ground_state": {"method": "r²SCAN", "program": "dft", "energy_above_hull_meV_per_atom": 17, "magnetic_order": "none"}, "notes_on_the_results": {"notes": ["Without the coupling, neither edge is a threefold level that lies clear of the other bands, so no split-off energy is given.", "Spins at the valence edge: the band's two branches lie 12 meV apart. The edge lies 0.035 Å⁻¹ from Γ, where time reversal makes them meet, and 1.2 meV higher than the band there. Near Γ they part by 2αk, with a linear coefficient α of 0.18 eV Å along [0 1 0] and next to nothing across it. The spins keep mostly to one axis, along [1 0 1]. Their component along it makes up 94% of their squared length, with each direction of k weighted by its splitting squared. By the same measure, Rashba's pattern makes up 73%.", "Spins at the conduction edge: the band's two branches lie 123 meV apart. The edge lies 0.173 Å⁻¹ from the zone-boundary point k = (0, 1, 0), where time reversal makes them meet, and 80 meV lower than the band there. Near that point they part by 2αk, with a linear coefficient α of 0.64 eV Å along [0 1 0], 0.12 roughly along [2 0 1], and next to nothing at right angles to both. The spins keep mostly to one axis, roughly along [1 0 −1]. Their component along it makes up 100% of their squared length, with each direction of k weighted by its splitting squared. By the same measure, Rashba's pattern makes up 50%. But the spin–orbit field that splits the branches keeps less to one axis than the spins do, since they follow it more fully along some axes than along others. The field's share, which is the largest α² over the sum of α² along α's three principal axes, is 96%, and counts as the overall share.", "The remaining notes are on the crystal's structure and ground state.", "The crystal's relaxation moved far from the starting structure.", "Such an estimate is often off by about 10 meV per atom. The estimate rests on a structure that a learned potential relaxed, and DFT didn't.", "Another structure of this formula, one from the Materials Project in space group P2_1/c, lies 11 meV per atom below the crystal.", "Without spin–orbit coupling, a wide gap in r²SCAN of an oxide of Bi is typically within about 10% of the measured edge of absorption."]}, "run_times": {"this_property": ["r²SCAN+SOC single point with band energies (17 atoms, 36 k-points, with a search for the band edges over many further k-points): 48 s on 16 vCPUs (AMD EPYC)."]}}